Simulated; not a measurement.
{"formula": "Cs3AuSn4", "space_group": "Pmmn", "property": "orbital make-up of the electronic states", "method": {"name": "r²SCAN, with Löwdin's projections of the states", "program": "our DFT code", "known_error": "In our tests on 61 crystals, our DFT code and VASP agreed within 0.05 eV on a centre and 1 point on a share nine times in ten, but another choice of orbitals often changes a share by 10 to 60% of itself, and typically moves a centre by 0.1 eV, or by 0.3 for an early metal's d and 0.7 for a metal's p."}, "notes": ["Our DFT code projects the states on free atoms' orbitals, made orthogonal by Löwdin's method, and our own script averages over energy, so counts and shares are approximate.", "A shell's centre is the mean energy of the middle 80% of its filled states, over all its element's atoms, and its marks are the means around their 10% and 90% points. Its count includes its share of the bonds, so a formally empty shell has one too.", "Energies are from the valence-band top, and states are counted down to −12 eV, or −17 for Cs 5p, Sn 5s and Sn 5p. A shell may have gaps between its marks, so its centre is a mean and needn't be a level. Weight in a distant band can pull a mark far out, and the centre too.", "The shares of the highest filled and the lowest empty state are means over any states that are degenerate with them. Those within 0.3 eV can differ, since a flatter band nearby can outweigh that state.", "The rest of the states lies in shells that aren't named, such as most elements' outer s, or in no orbital, as between the atoms. Most metals' empty p shells aren't projected on, so their neighbours' counts and shares take in part of that weight.", "The empty d shell of Cs isn't projected on, so the other atoms' shares take in part of that weight.", "These states are calculated without spin–orbit coupling, which would split Au 5d, Cs 5p and Sn 5p.", "The remaining notes are on the crystal's structure and ground state.", "In an intermetallic compound, boride, carbide or silicide of a transition metal, the gap in r²SCAN can be too wide as well as too narrow."], "values": {"filled_shells": {"Cs 5p": {"electrons_per_atom": 6.0, "centre_eV": -9.61, "lower_mark_eV": -9.9, "upper_mark_eV": -9.3}, "Au 5d": {"electrons_per_atom": 9.7, "centre_eV": -3.83, "lower_mark_eV": -4.9, "upper_mark_eV": -3.3}, "Sn 5s": {"electrons_per_atom": 1.6, "centre_eV": -6.09, "lower_mark_eV": -9.4, "upper_mark_eV": -2.1}, "Sn 5p": {"electrons_per_atom": 2.9, "centre_eV": -1.54, "lower_mark_eV": -6.3, "upper_mark_eV": -0.3}}, "shares_within_0.3_eV_of_the_valence_band_top_percent": {"Sn 5p": 85, "Au 5d": 6, "Sn 5s": 4, "the rest": 6}, "shares_within_0.3_eV_of_the_conduction_band_bottom_percent": {"Sn 5p": 67, "Au 5d": 1, "Sn 5s": 1, "the rest": 30}, "shares_of_the_highest_filled_state_percent": {"Sn 5p": 91, "Au 5d": 2, "Sn 5s": 1, "the rest": 6}, "shares_of_the_lowest_empty_state_percent": {"Sn 5p": 68, "Au 5d": 2, "the rest": 30}}, "structure": {"origin_choice": 2, "cell": {"a": 7.584, "b": 13.907, "c": 6.654}, "sites": [["Cs", "2a", 0.25, 0.25, 0.0516], ["Cs", "4e", 0.25, 0.01, 0.6642], ["Au", "2b", 0.25, 0.75, 0.8121], ["Sn", "4e", 0.25, 0.639, 0.164], ["Sn", "4f", 0.5461, 0.25, 0.5407]], "relaxed_in": "r²SCAN", "starting_structure": "a calculated one from the Alexandria database"}, "ground_state": {"method": "r²SCAN", "program": "our DFT code", "energy_above_hull_meV_per_atom": 0, "magnetic_order": "none"}, "notes_on_the_results": {"notes": ["The highest energy at which Cs 5p holds most of the states is −9.16 eV, with no empty range between that and the next filled states."]}, "run_times": {"this_property": ["Our DFT code, r²SCAN single point with density of states (16 atoms, 60 k-points, 288-point k-mesh for the density of states): 59 s on 16 vCPUs (Intel Xeon)."]}}